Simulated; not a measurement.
{"formula": "Pt3Al", "space_group": "P4/mbm", "property": "optical response and colour of a metal", "method": {"name": "r²SCAN", "program": "dft", "known_error": "In our tests on 21 metals, its reflectance near 633 nm missed the measured one by 4 percentage points in the median, but by 19 to 28 in copper, TiN and AuAl₂, and in an earlier test by 38 in VN."}, "notes": ["The spectrum is that of independent particles, without local fields or spin–orbit coupling. The free electrons' damping isn't calculated, but taken as 0.1 eV. The transitions between bands are smeared by 0.1 eV, and their lifetimes, which would smooth peaks and dips, are left out.", "A reflectance is a flat surface's at normal incidence, and the colour is that of its mirror reflection in daylight. They and ε are means over polarisations. The film is free-standing and has that mean ε, and the sunlight is AM1.5G. The sphere is far smaller than the wavelength, and a value for a range is a mean over photon energy.", "The lowest plasmon is taken as the first energy at which ε₁ rises through zero with an ε₂ under 2, or under 5 if that zero is sharp. The strongest peak of energy loss can lie far higher. Over 8 eV ε₁ often grazes zero, so the plasmon can be many eV wide, and another zero could have counted. Its energy hasn't been tested against measurement."], "structure": {"cell": {"a": 5.473, "c": 7.879}, "sites": [["Pt", "4e", 0, 0, 0.246], ["Pt", "4g", 0.1896, 0.6896, 0], ["Pt", "4h", 0.2649, 0.7649, 0.5], ["Al", "4f", 0, 0.5, 0.2632]], "relaxed_in": "r²SCAN", "starting_structure": "a calculated one from the Materials Project"}, "values": {"unscreened_plasma_energy_of_free_electrons_eV": 3.85, "least_unscreened_plasma_energy_over_polarisations_eV": 3.35, "polarisation_of_plasmon_and_onset": "across c", "lowest_plasmon_eV": 17.85, "interband_onset_eV": null, "reflectance_percent": {"450 nm": 64, "550 nm": 58, "633 nm": 59, "650 nm": 59}, "permittivity_at_633_nm": {"ε1": 4.7, "ε2": 31}, "interband_ε2": {"0.5 eV": 55, "0.75 eV": 50, "1 eV": 36, "1.25 eV": 26, "1.5 eV": 23, "2 eV": 31, "3 eV": 16, "5 eV": 6.7}, "colour_CIELAB": {"L*": 81, "a*": 2, "b*": -4, "C*": 4}, "sunlight_absorbed_by_an_opaque_piece_percent": 40, "daylight_through_a_10_nm_film_percent": 15, "width_of_hyperbolic_range_eV": 0.0, "absorption_of_a_small_sphere_in_water_um2_per_um3": {"400 to 700 nm": 11, "700 to 1350 nm": 4.5}, "mean_interband_ε2_from_800_to_2500_nm": 37}, "ground_state": {"method": "r²SCAN", "program": "dft", "energy_above_hull_meV_per_atom": 0, "magnetic_order": "none"}, "notes_on_the_results": {"notes": ["The free electrons' plasma energy is 3.85 eV (4.1 across c and 3.4 along c). The plasmon is given for light polarised across c, where the crystal conducts best. That polarisation's ε₁ first rises through zero at 1.26 eV, but with an ε₂ of 26 that is too damped to count as a plasmon. The lowest zero that is sharp, or has little loss, is the plasmon at 17.85 eV.", "Up to 8 eV, the mean ε₂ of the transitions between bands has a local peak of 32 at 1.9 eV. For light polarised across c, the ε₂ of the transitions between bands is already over 1 at 0.3 eV, the lowest energy that is looked at, so no onset is given. A clear window, in which it stays under 1 just above the plasmon, is looked for only where the plasmon lies under 5 eV.", "At 633 nm, depending on the polarisation, it reflects 58% across c and 61% along c, a contrast of 3 points.", "Between 0.5 and 5 eV, a small sphere of it in water absorbs with its most prominent peak at 1.38 eV, where its cross-section for each volume is 5.7 μm² per μm³ and ε is 4.3 + 23i for the polarisation that absorbs most. By 5 eV that cross-section has risen further, to 68. The sphere's plasmon needs ε₁ near −3.5 and a small ε₂.", "From 2.14 eV to 2.53 eV, ε₁ is negative for one polarisation and positive for another, and that is the widest of several such stretches. But to count as hyperbolic it has to be larger in size than ε₂ in both, and no such range is 0.05 eV wide. Within that stretch it comes nearest at 2.47 eV, where ε is 1.6 + 26i across c and −2.1 + 31i along c."]}, "run_times": {"this_property": ["r²SCAN single point with independent-particle optics (16 atoms, 256 k-points, 133 empty bands): 44 min on 4 vCPUs (Intel Xeon)."]}}